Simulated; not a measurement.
{"material": "amorphous Si₉₂B₈ oxynitride with 60% N", "nominal_atomic_percent": {"B": 3.19, "N": 36.07, "O": 24.05, "Si": 36.69}, "how_its_cells_were_made": "The learned potential PET-MAD-S 1.6 cooled 6 melts of about 100 atoms (starting temperature 3900 to 4400 K) at 110 to 120 K/ps, with its pressure corrected to DFT's, to 45% of their starting temperature, and then to 300 K in a few ps. VASP, in r²SCAN+rVV10 without spin, then relaxed each glass's atoms and volume at 0 K. Springs kept the hot anions from pairing. So fast a quench leaves more disorder than a real glass has, and the composition may really crystallise or unmix.", "cell": "Number 4 of 6. One cell's values scatter about the glass's.", "atoms_in_the_cell": {"B": 3, "N": 37, "O": 23, "Si": 37}, "structure": {"method": "A learned potential's quench, last relaxed in r²SCAN+rVV10 by our DFT code.", "cubic_cell_side_angstrom": 10.476, "positions_angstrom": {"B": [[0.38, 10.32, 2.18], [3.83, 5.06, 9.7], [7.83, 4.43, 9.52]], "N": [[6.67, 8.22, 2.5], [7.14, 9.3, 7.62], [7.25, 5.96, 4.1], [9.3, 7.72, 3.0], [6.44, 8.24, 10.16], [1.84, 0.01, 8.97], [3.31, 6.07, 6.14], [0.05, 8.68, 7.94], [2.12, 4.95, 3.72], [6.83, 0.02, 1.65], [6.75, 5.32, 9.88], [6.77, 2.92, 0.87], [8.96, 4.29, 10.45], [0.88, 8.82, 2.22], [2.74, 4.69, 8.82], [0.38, 0.48, 0.86], [6.78, 0.47, 9.44], [0.62, 2.53, 4.26], [9.43, 0.45, 8.8], [0.72, 6.33, 7.62], [1.54, 3.92, 6.41], [1.17, 4.24, 0.63], [4.33, 6.38, 10.06], [2.83, 7.93, 4.06], [7.52, 1.46, 6.84], [10.26, 0.02, 3.52], [0.58, 0.97, 6.54], [2.67, 0.2, 1.68], [3.13, 8.65, 6.87], [2.24, 7.94, 9.58], [8.95, 9.13, 0.67], [0.49, 8.27, 5.33], [5.71, 7.05, 7.82], [8.5, 7.01, 6.28], [10.3, 6.88, 10.41], [8.13, 2.29, 4.43], [2.2, 10.31, 4.45]], "O": [[5.53, 1.49, 5.09], [9.33, 3.33, 2.36], [10.47, 5.71, 2.1], [9.49, 4.69, 4.68], [7.63, 3.43, 8.63], [9.55, 3.27, 6.91], [4.68, 10.19, 3.09], [0.78, 2.81, 8.72], [5.53, 3.92, 4.34], [7.38, 4.44, 6.33], [5.96, 5.16, 1.94], [2.54, 2.14, 10.41], [4.44, 9.54, 8.95], [8.56, 1.47, 0.56], [3.67, 8.41, 1.49], [7.11, 10.15, 4.47], [2.47, 6.31, 1.47], [4.57, 6.21, 3.7], [5.68, 7.9, 5.63], [4.39, 2.28, 2.74], [4.86, 1.1, 0.54], [4.41, 4.02, 10.42], [3.23, 2.73, 4.96]], "Si": [[2.23, 8.88, 5.36], [4.16, 0.89, 1.97], [9.43, 0.2, 0.03], [7.97, 3.1, 7.08], [7.75, 7.31, 3.32], [7.84, 0.37, 8.09], [0.38, 10.4, 7.98], [5.89, 6.73, 9.51], [3.19, 7.32, 0.43], [2.1, 5.3, 7.26], [10.43, 8.76, 3.78], [5.8, 5.25, 3.52], [2.74, 9.16, 2.71], [10.24, 5.23, 0.5], [2.91, 9.2, 8.53], [1.87, 3.45, 9.75], [4.41, 7.38, 6.64], [1.93, 0.66, 0.18], [7.16, 1.23, 5.15], [10.06, 7.94, 1.33], [1.56, 5.15, 2.09], [6.04, 9.45, 9.0], [6.28, 9.82, 3.1], [10.21, 7.52, 6.68], [0.54, 2.69, 7.11], [0.82, 0.85, 4.72], [5.89, 4.33, 0.57], [4.67, 2.57, 4.31], [0.72, 7.44, 8.99], [6.49, 1.25, 0.47], [3.12, 6.28, 4.37], [8.25, 5.44, 5.41], [8.48, 3.02, 1.05], [7.25, 8.96, 1.0], [1.87, 3.59, 4.78], [6.92, 7.84, 6.79], [9.44, 3.13, 3.99]]}}, "density": {"method": "The volume that VASP's r²SCAN+rVV10 gave after the learned potential's quench.", "known_error": "It was 4% from the measured density (root mean square) in 45 oxide glasses and dense films.", "g_per_cm3": 2.83}, "thermal_conductivity": {"method": "Calculated by the harmonic theory of Allen and Feldman, in r²SCAN+rVV10 without spin, by our plane-wave PAW DFT code. That relaxed the cell's atoms again at its volume, to 0.003 eV/Å, and found its force constants by perturbation theory, at 500 eV and Γ. They were interpolated to 4×4×4 wavevectors, with the long-ranged forces of the Born charges. A mode's diffusivity sums its couplings to the others by the heat flux, and we gave that sum's delta function a Gaussian's standard deviation of 1.8 meV, which is four spacings of the lower half of the modes. The modes have Bose–Einstein statistics, and the structure is frozen at every temperature. Anharmonicity, the long free paths of sound waves, any electrons' heat and a film's interfaces are left out.", "known_error": "It usually reads low, and it failed its check on films. For about 55 bulk oxide glasses at room temperature, it gave a median 0.8 of the measured value, and 0.65 to 1.1 for eight in ten. About a quarter of those were measured as diffusivities, which we multiplied by our own heat capacities. For 19 oxide and nitride films the median was 0.8 too, but that range was 0.5 to 1.6, and it predicted the changes between one laboratory's films no better than assuming none. In–Zn and In–Ga–Zn oxides read 0.45 to 0.75, and no oxide of Hf or Zr could be checked. Other temperatures are nearly unchecked, and the cold values can be much lower still, as Si₃N₄'s was at 100 K.", "at_300_k_w_per_m_k": 1.28, "along_x_y_and_z_at_300_k_w_per_m_k": [1.25, 1.23, 1.36], "by_temperature_w_per_m_k": {"100 K": 0.493, "150 K": 0.776, "200 K": 0.991, "250 K": 1.15, "300 K": 1.28, "400 K": 1.44, "500 K": 1.55, "600 K": 1.61}}, "dielectric_response": {"method": "Perturbation theory in r²SCAN+rVV10 by our DFT code, on a shifted 2×2×2 mesh, with the ions' part from the harmonic modes at Γ. One soft mode can dominate that part in a cell.", "known_error": "These weren't themselves checked against measurements. In 356 oxide cells both constants were a median 2% above those of a method in VASP, whose static constant erred by about 25% against measured oxides. That one was 1.6 to 1.8 times too high for five of nine films with much La or Zr, and only 0.4 to 0.6 of the four highest measured constants, those of Nb₂O₅, SrTa₂O₆, LaLuO₃ and a bismuth borate.", "electronic_dielectric_constant": 3.41, "static_dielectric_constant": 7.5, "mean_born_charges_e": {"B": 2.17, "N": -2.27, "O": -1.91, "Si": 3.28}}, "run_times": ["r²SCAN+rVV10 relaxation, perturbation theory with a field and Allen–Feldman sums in our DFT code (100 atoms): 391 s on 16 vCPUs (AMD EPYC)."]}